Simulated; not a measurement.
{"formula": "Pd4GaSn", "space_group": "Pnma", "property": "Mössbauer parameters", "of": {"nucleus": "119Sn"}, "method": {"name": "r²SCAN", "program": "dft", "known_error": "In our tests its isomer shifts missed 27 measured ones by 0.12 mm/s on average, and its splittings were typically a quarter off, and too large for tin(II)."}, "notes": ["The parameters are for atoms at rest. Velocities are for the γ ray of 23.87 keV. The splitting has the sign of eQVzz, for the excited level's tabulated quadrupole moment Q of −132 mb (Stone, IAEA, INDC(NDS)-0833, 2021).", "The isomer shift is against CaSnO₃ or SnO₂, from the density at the nucleus by a straight line that is fitted to the measured shifts of 27 sites. How well it ranks similar crystals hasn't been tested.", "Spin–orbit coupling is left out, which can move the gradients at and beside Sn. In our tests it moved some heavy elements' by next to nothing, and Bi's in Bi₂Se₃ by over half."], "structure": {"cell": {"a": 6.978, "b": 3.441, "c": 16.032}, "sites": [["Pd", "4c", 0.0091, 0.25, 0.0673], ["Pd", "4c", 0.0512, 0.25, 0.7927], ["Pd", "4c", 0.1286, 0.25, 0.5537], ["Pd", "4c", 0.1302, 0.25, 0.3437], ["Ga", "4c", 0.2544, 0.25, 0.9454], ["Sn", "4c", 0.2609, 0.25, 0.1869]], "relaxed_in": "r²SCAN", "starting_structure": "a calculated one from the Alexandria database"}, "values": {"sites": {"Sn": {"isomer_shift_mm_per_s": 1.64, "quadrupole_splitting_mm_per_s": -1.15, "Vzz_1e21_V_per_m2": 13.6, "asymmetry": 0.33, "Vzz_axis": "along b"}}}, "ground_state": {"method": "r²SCAN", "program": "dft", "energy_above_hull_meV_per_atom": 20, "magnetic_order": "none"}, "notes_on_the_results": {"notes": ["By Löwdin's projections, Sn's valence shell holds 1.36 s and 2.63 p electrons, of which the p orbital along the axis of Vzz holds 0.80 electrons, and the two across it 0.92 each on average. These counts move charge from anions to cations, so they compare only between sites with like neighbours, and to about 0.03 electron. In our tests an imbalance of under 0.2 electron followed the gradient poorly. In a few test crystals an s electron was worth about +3.6 mm/s of shift, and a p electron −0.4."]}, "run_times": {"this_property": ["r²SCAN single point with electric field gradients, 2 runs (24 atoms): 36 s (252 k-points) and 37 s (504 k-points) on 16 vCPUs.", "r²SCAN single point (24 atoms, 252 k-points): 26 s on 16 vCPUs (AMD EPYC).", "Together these used 26 vCPU-minutes."]}}